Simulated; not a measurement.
{"formula": "CoP", "space_group": "Pnma", "property": "optical response and colour of a metal", "method": {"name": "r²SCAN", "program": "dft", "known_error": "In our tests on 21 metals, its reflectance near 633 nm missed the measured one by 4 percentage points in the median, but by 19 to 28 in copper, TiN and AuAl₂, and in an earlier test by 38 in VN."}, "notes": ["The spectrum is that of independent particles, without local fields or spin–orbit coupling. The free electrons' damping isn't calculated, but taken as 0.1 eV. The transitions between bands are smeared by 0.1 eV, and their lifetimes, which would smooth peaks and dips, are left out.", "A reflectance is a flat surface's at normal incidence, and the colour is that of its mirror reflection in daylight. They and ε are means over polarisations. The film is free-standing and has that mean ε, and the sunlight is AM1.5G. The sphere is far smaller than the wavelength, and a value for a range is a mean over photon energy.", "These are the figures of the magnetic order that is given, and can change much with that order. The plasma energy and colour can be far off if the moments are false.", "The lowest plasmon is taken as the first energy at which ε₁ rises through zero with an ε₂ under 2, or under 5 if that zero is sharp. The strongest peak of energy loss can lie far higher. Over 8 eV ε₁ often grazes zero, so the plasmon can be many eV wide, and another zero could have counted. Its energy hasn't been tested against measurement."], "caution": "The crystal's structure or ground state is in some doubt; see the notes after the results.", "values": {"unscreened_plasma_energy_of_free_electrons_eV": 3.93, "least_unscreened_plasma_energy_over_polarisations_eV": 3.66, "polarisation_of_plasmon_and_onset": "along b", "lowest_plasmon_eV": 22.41, "interband_onset_eV": null, "reflectance_percent": {"450 nm": 41, "550 nm": 49, "633 nm": 50, "650 nm": 50}, "permittivity_at_633_nm": {"ε1": 9.3, "ε2": 22}, "interband_ε2": {"0.5 eV": 25, "0.75 eV": 14, "1 eV": 13, "1.25 eV": 13, "1.5 eV": 14, "2 eV": 21, "3 eV": 11, "5 eV": 14}, "colour_CIELAB": {"L*": 75, "a*": 0, "b*": 8, "C*": 8}, "sunlight_absorbed_by_an_opaque_piece_percent": 52, "daylight_through_a_10_nm_film_percent": 25, "width_of_hyperbolic_range_eV": 0.0, "absorption_of_a_small_sphere_in_water_um2_per_um3": {"400 to 700 nm": 13, "700 to 1350 nm": 4.9}, "mean_interband_ε2_from_800_to_2500_nm": 14}, "structure": {"cell": {"a": 5.004, "b": 3.259, "c": 5.546}, "sites": [["Co", "4c", -0.0016, 0.25, 0.2014], ["P", "4c", 0.1923, 0.25, 0.581]], "relaxed_in": "r²SCAN", "starting_structure": "a measured one from the Crystallography Open Database"}, "ground_state": {"method": "r²SCAN", "program": "dft", "energy_above_hull_meV_per_atom": 0, "magnetic_order": "ferromagnetic"}, "notes_on_the_results": {"notes": ["The free electrons' plasma energy is 3.93 eV (3.7 along a, 4.2 along b and 3.9 along c). The plasmon is given for light polarised along b, where the crystal conducts best. That polarisation's ε₁ first rises through zero at 0.96 eV, but with an ε₂ of 17 that is too damped to count as a plasmon. The lowest zero that is sharp, or has little loss, is the plasmon at 22.41 eV.", "Up to 8 eV, the mean ε₂ of the transitions between bands has local peaks of 21 at 2.0 eV and 17 at 5.5 eV. For light polarised along b, the ε₂ of the transitions between bands is already over 1 at 0.3 eV, the lowest energy that is looked at, so no onset is given. A clear window, in which it stays under 1 just above the plasmon, is looked for only where the plasmon lies under 5 eV.", "At 633 nm, depending on the polarisation, it reflects 47% along a, 51% along b and 53% along c, a contrast of 6 points.", "The absorption of a small sphere of it in water has no strong, clear peak between 0.5 and 5 eV, but rises to 26 μm² per μm³ by 5 eV. The sphere's plasmon needs ε₁ near −3.5 and a small ε₂.", "From 5.57 eV to 5.97 eV, ε₁ is negative for one polarisation and positive for another, and that is the widest of several such stretches. But to count as hyperbolic it has to be larger in size than ε₂ in both, and no such range is 0.05 eV wide. Within that stretch it comes nearest at 5.86 eV, where ε is 1.2 + 15i along a, −1.2 + 15i along b and −1.4 + 18i along c.", "The remaining notes are on the crystal's structure and ground state.", "Learned potentials relaxed some other structures of this formula and put them higher, and DFT didn't calculate them, so one may still be lower.", "DFT often gives a metal weak moments that the real one lacks, so this one's may not be real."]}, "run_times": {"this_property": ["r²SCAN single point with independent-particle optics (8 atoms, 1,152 k-points, 51 empty bands, spin-polarised): 6.9 min on 16 vCPUs (AMD EPYC)."]}}